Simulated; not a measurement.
{"step": "Rh(hfac)(CO)2* → Rh(CO)2* + hfac*", "covered_by": "B*, 20 in the cell, or 11.2 a nm²", "abbreviations": {"hfac": "hexafluoroacetylacetonate, C5HO2F6"}, "face": "Rh(211)", "about": "Part of a network of reactions for the thermal atomic layer deposition of Rh on itself. The slab was cut from the crystal at rev-vdW-DF2's lattice (a = 3.811 Å), and is 8.4 Å thick, with its lowest 50% of atoms held. It has (111) terraces three atoms wide, between (100) steps. In rev-vdW-DF2's tests of this slab with Cl, CO and an adatom, a finer k-mesh than the energies' moved an energy of adsorption by up to 0.02 eV (1.3%), a wider cell (where the site was the same) by 0.006 eV (0.4%), and more held layers by 0.03 eV (1.7%), where the percentages are of those energies' mean size. The clean slab has no moment in rev-vdW-DF2, but r²SCAN+rVV10 has a magnetic state that is 2 meV an atom lower, which isn't used.", "method": "Plane-wave PAW DFT in our DFT code. rev-vdW-DF2 made the structures and vibrations, from starts that learned potentials proposed, and r²SCAN+rVV10, optB88-vdW and RPBE are single points on those structures. optB88-vdW is close kin to rev-vdW-DF2, so their agreement shows little. RPBE has no dispersion, so it binds large fragments too weakly, to the slab and to each other. A star marks what is adsorbed. Energies are electronic, with no zero-point energy unless they say so. PET-MAD ran with D3 dispersion. The slab is Rh120, with its lowest 60 atoms held, in a cell of 1.78 nm² by 27.5 Å, with a dipole correction. Its k-mesh is 2×2 shifted for structures and 2×2 shifted for energies, which are extrapolated from a Gaussian smearing of 0.2 eV. Each energy had a search for lower electronic states. rev-vdW-DF2's also tested for a magnet, and the other methods have spin only where it found one. In a bond or a structure the slab's atoms are marked (s) and the layer's (l), and z is from the slab's highest atom under the layer alone. Atoms count as bonded within 1.22 times the sum of their covalent radii plus 0.1 Å, and hollows of different stacking aren't told apart. Wavenumbers are with the slab held still, so by the reduced mass the stretch of a bond to one of its atoms is too low, by up to about half where that atom is much the lighter. The layer is held still too, so the stretch of a heavy atom's bond to one of its light atoms can be several times too low. The layer serves as the surface. Its atoms stay near their places in the lowest arrangement found in which all touch the slab, and none of the slab's moves by over about 1.8 Å. Each energy is taken against that layer alone. Whatever the equation names is added to the whole layer. Whether such a layer would form, or last at a process's temperature, isn't tested here. Each reactant and product is at its lowest found, in a cell of its own with the whole layer.", "the_layer_alone_in_rev-vdW-DF2": {"copies_by_their_bonds": {"B to 5 Rh": 11, "B to 6 Rh": 6, "B to 7 Rh": 2, "B to 3 Rh": 1}, "contacts_of_bonding_length_between_copies": {"B–B": 2}, "copies_under_a_slab_atom": 9, "it_rebuilds_the_face": "It moves atoms of the slab by up to about 1.6 Å."}, "search": "The learned potential PET-MAD began 32 scans, and refined the lowest. DFT tried 2 of its lowest paths, and a lower one may exist. Moves between sites are taken to be faster than the step.", "known_errors": ["Against 15 barriers of small molecules on Ru, Rh, Ir and NiAl, derived from measurements (three are those of functionals that match molecular beams, one of them RPBE), the mean absolute error was 0.41 eV (46% of the mean size) in rev-vdW-DF2, 0.50 (55%) in r²SCAN+rVV10, 0.35 (39%) in optB88-vdW and 0.16 (18%) in RPBE. On average rev-vdW-DF2 put the 7 from the gas 0.56 eV (77%) too low, the 5 splittings on the surface 0.29 eV (31%) too low and the 3 recombinations 0.28 eV (22%) too high. In rev-vdW-DF2, 29 differences between them of over 0.2 eV (0.87 on average) were 58% off, and 86% had the right sign. So rev-vdW-DF2 missed our pass mark (0.2 eV and 25%, with differences under 50% off and 85% right in sign). RPBE met it. Trends between faces are barely tested. No measured case had a halogen, a precursor or a large ligand, or was on Mo or a silicide.", "In all 26 whole reactions that were checked against tabulated enthalpies (of metal halides, carbonyls and RuO₄), all four methods put the way from the gaseous precursor to the film too far uphill, by a mean 1.6 to 1.9 eV a molecule (47% to 57% of the mean size). Their spread doesn't show this error, and how it's shared among the steps is unknown.", "That check is of clean faces. Among spectators only two values were checked, water's binding among O on Ru and CO's barrier to burning among O on Rh (with 0.44 of a layer, against the measured 0.5), and the mean absolute error was 0.18 eV (20% of the mean size) in rev-vdW-DF2, 0.33 (37%) in r²SCAN+rVV10, 0.18 (21%) in optB88-vdW and 0.27 (30%) in RPBE. These are too few for a pass.", "A lower arrangement may exist. A fragment that is no step's reactant has seldom had such a start.", "Of 161 random states and tops on covered faces, a search twice as long from another seed found one lower by over 0.1 eV for 29 (18%), by 1.12 eV at most, and only a higher one for 25. It found one for 1 of the 2 that had none.", "In 14 random cases with no spin in the narrower cells, VASP's r²SCAN+rVV10 gave the saddles' heights over their two ends within 0.008 eV of this program's on average (1.0% of their mean size), and 0.04 eV at worst."], "outcome": "The top is a saddle that was converged on DFT's forces, with a negative curvature along its mode. DFT relaxations from its two sides gave the structures before and after it. Those could stop at 0.05 eV/Å, so either may be a shelf and no true minimum. It's the highest point of a path of several stages, not all of which DFT followed.", "top_above_the_reactants_eV": {"covered": {"rev-vdW-DF2": 0.79, "r²SCAN+rVV10": 0.85, "optB88-vdW": 0.81, "RPBE": 0.55, "range": "0.30 eV, 40% of their mean size (0.06 eV without RPBE)"}, "clean": {"rev-vdW-DF2": 0.55, "r²SCAN+rVV10": 0.56, "optB88-vdW": 0.59, "RPBE": 0.53}}, "top_above_the_free_molecule_eV": {"covered": {"rev-vdW-DF2": -2.48, "r²SCAN+rVV10": -3.11, "optB88-vdW": -2.45, "RPBE": 0.01, "range": "3.12 eV, 155% of their mean size (0.66 eV without RPBE)", "signs": "too near zero to tell"}, "clean": {"rev-vdW-DF2": -3.49, "r²SCAN+rVV10": -4.24, "optB88-vdW": -3.49, "RPBE": -0.97}}, "rise_of_the_top_from_the_clean_face_eV": {"rev-vdW-DF2": 1.01, "r²SCAN+rVV10": 1.12, "optB88-vdW": 1.04, "RPBE": 0.98, "range": "0.14 eV, 13% of their mean size (0.11 eV without RPBE)", "signs": "agree"}, "rates": {"about": "By transition-state theory, at kT/h over the highest in free energy of the top and the two sides, with no tunnelling, diffusion or count of equivalent paths. Where two fragments meet, a constant is per site, and is to be multiplied by both coverages. The adsorbate's atoms vibrate harmonically on a rigid slab, with imaginary modes and those under 50 cm⁻¹ raised to that, which understates the entropy of what is loosely bound. They leave out the layer's own vibrations and the entropy of its arrangements. The products apart have no energy here, so no rise to them is counted.", "°C": [200, 300, 400], "forward": {"rev-vdW-DF2_zero_point_change_to_the_top_eV": -0.02, "rev-vdW-DF2_prefactor_over_the_top_at_300_°C_per_s": "1.3e+13", "log10_rate_constant_per_s": {"rev-vdW-DF2": [4.9, 6.3, 7.4], "r²SCAN+rVV10": [4.3, 5.8, 7.0], "optB88-vdW": [4.7, 6.2, 7.3], "RPBE": [7.4, 8.4, 9.2], "range": [3.1, 2.6, 2.2], "range_without_RPBE": [0.6, 0.5, 0.4]}}, "from_the_gas": {"about": "Of an ideal gas that is trapped at every collision, and then either leaves or takes this step, on 15 sites a nm².", "collisions_per_site_and_s_at_10_Pa": [4200.0, 3800.0, 3500.0], "log10_chance_per_collision": {"rev-vdW-DF2": [0.0, 0.0, 0.0], "r²SCAN+rVV10": [0.0, 0.0, 0.0], "optB88-vdW": [0.0, 0.0, 0.0], "RPBE": [-6.1, -6.1, -6.0], "range": [6.1, 6.1, 6.0], "range_without_RPBE": [0.0, 0.0, 0.0]}}}, "in_rev-vdW-DF2": {"apart": {"Rh(hfac)(CO)2*": "Rh to 1 B and 3 Rh; C to 1 Rh (×5)"}, "along_the_path": {"before": {"eV_against_the_top_on_the_structures_mesh": -0.57, "parting_Rh1–O11_Å": 2.15, "bonded": "Rh to 1 B and 3 Rh; C to 1 Rh (×5); O to 1 Rh (×2)"}, "top": {"eV_against_the_top_on_the_structures_mesh": 0.0, "parting_Rh1–O11_Å": 3.37, "bonded": "Rh to 1 B and 3 Rh; C to 1 Rh (×4); O to 1 Rh (×2)"}, "after": {"eV_against_the_top_on_the_structures_mesh": -0.21, "parting_Rh1–O11_Å": 4.6, "bonded": "Rh to 1 B and 3 Rh; C to 1 Rh (×4); O to 1 Rh; C to 2 Rh; O to 2 Rh"}}, "at_the_top": {"bonds_to_the_slab_Å": {"Rh1–B(l)": [2.06], "Rh1–Rh(s)": [2.69, 2.69, 2.91], "C2–Rh(s)": [1.97], "C4–Rh(s)": [1.96], "O6–Rh(s)": [2.09], "C7–Rh(s)": [2.19], "C8–Rh(s)": [2.29], "O11–Rh(s)": [2.27]}, "own_bonds_Å": {"Rh1–C2": 2.03, "C2–O3": 1.18, "Rh1–C4": 2.04, "C4–O5": 1.18, "O6–C7": 1.32, "C7–C8": 1.46, "C8–C10": 1.45, "C10–O11": 1.26, "C10–C12": 1.55, "C12–F13": 1.36, "C12–F14": 1.34, "C12–F15": 1.36, "C7–C16": 1.54, "C16–F17": 1.35, "C16–F18": 1.35, "C16–F19": 1.37}, "bader_charge_e": -1.15, "bader_charges_e": {"Rh1": 0.26, "C2": 0.85, "O3": -1.07, "C4": 0.83, "O5": -1.07, "O6": -1.02, "C7": 0.64, "C8": -0.12, "C10": 0.83, "O11": -1.09, "C12": 1.75, "F13": -0.61, "F14": -0.64, "F15": -0.64, "C16": 1.73, "F17": -0.61, "F18": -0.63, "F19": -0.63}, "work_function_eV": {"the_layer_alone": 5.22, "with_it": 5.53}, "wavenumbers_cm-1": "33i 41 48 51 52 53 62 66 89 91 99 113 141 183 191 192 198 210 224 257 300 314 353 356 358 375 381 397 408 414 441 447 473 499 541 557 609 627 669 709 763 831 892 993 1057 1062 1070 1103 1115 1177 1218 1258 1390 1449 1819 1847 3083", "structure_Å": "Rh1 0.00 0.00 1.14; C2 -1.56 1.29 1.37; O3 -1.99 1.67 2.39; C4 -1.27 -1.59 1.29; O5 -1.75 -2.03 2.27; O6 3.11 0.80 1.40; C7 4.38 0.41 1.46; C8 4.83 -0.97 1.54; H9 5.85 -1.12 1.90; C10 3.90 -2.06 1.80; O11 2.65 -2.01 1.67; C12 4.46 -3.24 2.63; F13 4.32 -2.94 3.94; F14 3.78 -4.38 2.39; F15 5.78 -3.48 2.41; C16 5.29 1.42 2.19; F17 5.01 1.42 3.52; F18 6.60 1.14 2.05; F19 5.09 2.70 1.75; Rh(s) 2.30 0.69 -0.52; Rh(s) -1.60 1.28 -0.60; Rh(s) -1.13 -1.63 -0.67; B(l) 0.21 0.16 -0.90; Rh(s) 4.97 -0.12 -0.58; Rh(s) 2.84 -1.99 -0.59"}}, "notes": ["Rh(hfac)(CO)2* is bound differently on the clean face (Rh to 5 Rh; C to 1 Rh (×4); O to 1 Rh), so the two faces' values are of unlike states."], "notes_on_the_results": {"doubts": ["The top moves an atom of the slab or the layer by 0.95 Å, so it doesn't simply lie on the face as that was cut."]}, "run_times": ["a search for a fragment's layers with the learned potential PET-MAD (162 atoms): 10,032 s on 16 vCPUs (AMD EPYC).", "anneals by molecular dynamics, and relaxations with a learned potential, and not DFT (140 atoms): 76 s on one shared H100.", "relaxations with a learned potential, and not DFT (140 atoms): 1 s on one shared H100.", "rev-vdW-DF2 relaxation of a slab in our DFT code, 5 runs (140 atoms): 194 to 587 s each on 16 vCPUs (AMD EPYC, Intel Xeon).", "rev-vdW-DF2 single point on a slab in our DFT code, with a search for lower electronic states, 4 runs (140 to 159 atoms): 91 to 1,140 s each on 16 vCPUs (AMD EPYC, Intel Xeon).", "a search for a fragment's poses with the learned potential PET-MAD (159 atoms): 2,841 s on 16 vCPUs (AMD EPYC).", "a search for a step's saddles with the learned potential PET-MAD (159 atoms): 3,727 s on 16 vCPUs (AMD EPYC).", "rev-vdW-DF2 search for a saddle and its ends in our DFT code, with the learned potential PET-MAD choosing the steps (159 atoms): 18,970 s on 16 vCPUs (Intel Xeon).", "r²SCAN+rVV10 single point on a slab in our DFT code, with a search for lower electronic states, 2 runs (140 to 159 atoms): 399 to 618 s each on 16 vCPUs (AMD EPYC, Intel Xeon).", "optB88-vdW single point on a slab in our DFT code, with a search for lower electronic states, 2 runs (140 to 159 atoms): 217 to 731 s each on 16 vCPUs (Intel Xeon).", "RPBE single point on a slab in our DFT code, with a search for lower electronic states, 2 runs (140 to 159 atoms): 81 to 129 s each on 16 vCPUs (AMD EPYC, Intel Xeon).", "rev-vdW-DF2 force constants of an adsorbate by finite differences in our DFT code, 4 runs (159 atoms): 2,137 to 3,867 s each on 16 vCPUs (Intel Xeon)."]}